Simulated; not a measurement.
{"formula": "La12Co6Au", "space_group": "Im-3", "property": "Mössbauer parameters", "of": {"nucleus": "197Au"}, "method": {"name": "r²SCAN", "program": "dft", "known_error": "Those of linear gold(I) were 11 to 38% too small, and those of square-planar gold(III) up to 1.9 mm/s off, most of all where the measured one is near zero. These runs use the DFT code's usual PAW data, as the ground state did."}, "notes": ["The hyperfine field rests on the calculated magnetic order, leaves out its orbital and dipolar parts, which can be as large, and isn't given as a value. It has hardly been tested at this nucleus, and may be several times off.", "Spin–orbit coupling is left out, which can move the gradients at and beside Au. In our tests it moved some heavy elements' by next to nothing, and Bi's in Bi₂Se₃ by over half.", "The gradients are those of the magnetic state, whose order, uneven filling of the orbitals or slight distortion can give a site a gradient or an asymmetry that the structure's symmetry forbids.", "The line was fitted to shifts from −1.47 to +2.45 mm/s, so one outside that range may be further off.", "The remaining notes are on the crystal's structure and ground state.", "r²SCAN puts the magnetic metals Cr, Fe and Co too low in energy beside many of their compounds, so one that has been made can seem unstable, most of all where that element is among its competing phases.", "r²SCAN can give a metal moments that are too large, or that the real one lacks, and can choose the wrong order."], "caution": "The crystal's structure or ground state is in some doubt; see the notes after the results.", "values": {"sites": {"Au": {"isomer_shift_mm_per_s": null, "quadrupole_splitting_mm_per_s": -0.12, "Vzz_1e21_V_per_m2": -1.01, "asymmetry": 0.75, "Vzz_axis": "along ⟨100⟩", "contact_hyperfine_field_T": null}}}, "structure": {"cell": {"a": 10.1}, "sites": [["La", "24g", 0, 0.1913, 0.3077], ["Co", "12e", 0.1128, 0, 0.5], ["Au", "2a", 0, 0, 0]], "relaxed_in": "r²SCAN", "starting_structure": "a calculated one from the Alexandria database"}, "ground_state": {"method": "r²SCAN", "program": "dft", "energy_above_hull_meV_per_atom": 80, "magnetic_order": "ferrimagnetic", "kind_of_order_is_decided_in_this_method": false}, "notes_on_the_results": {"notes": ["The parameters are for atoms at rest. Velocities are for the γ ray of 77.3 keV. The splitting has the sign of eQVzz, for the ground level's tabulated quadrupole moment Q of +547 mb (Stone, IAEA, INDC(NDS)-0833, 2021).", "At Au the isomer shift comes out as +4.73 mm/s.", "At Au the calculation gives a contact hyperfine field of −6.5 T, counted as positive along the crystal's net spin moment.", "By Löwdin's projections in the DFT code, Au's d orbitals hold 9.68 electrons, and dxy + dx²−y² − (dxz + dyz)/2 − dz² is 0.00, with z along the axis of Vzz. These counts move charge from anions to cations, so they compare only between sites with like neighbours, and to about 0.03 electron. A positive imbalance makes Vzz more positive, but uneven p orbitals, which aren't counted, often outweigh it.", "The isomer shift is against a source in Pt, from the density at the nucleus by a straight line that is fitted to the measured shifts of 12 sites. It misses those by nearly a fifth of their range, so the shift isn't given as a value.", "The structure's symmetry would allow no gradient at Au, but the magnetic order, or a distortion too slight to be shown, breaks that symmetry.", "The remaining notes are on the crystal's structure and ground state.", "The magnetic order is undecided, since the lowest states are too close to rank with confidence.", "A non-collinear magnetic order, of which none was calculated, is likely to be lower."]}, "run_times": {"this_property": ["r²SCAN single point with electric field gradients (19 atoms, 8×8×8 k-mesh, spin-polarised): 5.5 min on 16 vCPUs (Intel Xeon).", "r²SCAN single point with electric field gradients on a coarser k-mesh as a check (19 atoms, 6×6×6 k-mesh, spin-polarised): 13 min on 4 vCPUs (Intel Xeon).", "r²SCAN single point (19 atoms, 6×6×6 k-mesh, spin-polarised): 3.2 min on 16 vCPUs (AMD EPYC).", "Together these used 3.2 vCPU-hours."]}}